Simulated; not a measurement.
{"material": "amorphous SiO₂/largely crystalline HfO₂ with an oxide layer of 75% Zr and 25% Nd", "family": "dipole layers between amorphous silica and largely crystalline hafnia", "design": {"dopant": "Zr", "codopant": "Nd", "share": 25}, "added_cations_1e14_per_cm2": {"Nd": 1.81, "Zr": 5.44}, "method": "Learned potentials made this structure. NEP89 quenched the two films, and PET-MAD relaxed them, and then, with every mass set to 25 u, melted the middle of the stack at 5000 K, held it at 3200 K for 4.5 ps, cooled it to 1400 K in 9 ps and then to 100 K, and relaxed it. r²SCAN in our DFT code at 500 eV (PAW, Γ point, dipole correction) then relaxed it for up to 12 steps, towards 0.12 eV/Å. Atoms tagged 0 stayed where the potentials put them, and those tagged 2 moved as one body. The undoped stacks' and crystalline oxides' values were calculated beforehand in our DFT code, with the same PAW files. A threshold shift is the vacuum step of a blank, which is the same stack with a layer of HfO₂, less this stack's. The learned potential is poor for open 4f shells, so it melted La in place of Nd, and only the DFT relaxation tells the two apart. There Nd is trivalent, with its 4f electrons held in the core, so their levels are left out of the gap.", "check_against_measurements": "This method missed its check: for six elements, differences between mean shifts were 0.32 V off, where 0.25 was allowed and predicting no change gives 0.44. That supports a large change's direction, and not its size. The other quantities are unchecked. No measured shift was compared for Nd. No measured shift was compared for Zr.", "limits": "There is no silicon channel, gate metal or fixed charge, and the layer was put at the interface by hand. The potentials have no explicit long-range electrostatics. PET-MAD's energies favour large dipoles more than r²SCAN's do, so it probably exaggerates differences between layers. The slab's free faces can set its gap. The melt's height is fixed by an assumed volume for each oxide, which the added thickness mostly repeats.", "note": "This is one small glass. Its step scatters from glass to glass by 0.6 to 1.2 V, depending on the layer, so only the mean of many is a prediction. A state's shares are as our DFT code divides it among the atoms, and another division would give other shares.", "caution": "Some of these results are doubtful; see the notes after them.", "zero_of_the_shifts": "The blank only adds HfO₂ to HfO₂, which should shift nothing, yet its vacuum step lies 0.26 ± 0.05 V from that of the stack with no layer, for an unknown cause. So the zero of these shifts is unsure by about that much, and those from the blank were mostly more negative than the measured ones. This layer's mean shift is negative from the blank and positive from the stack with no layer, so the calculation doesn't show which way it moves a threshold.", "threshold_shift_of_all_cells_V": {"mean": -0.208, "standard_error": 0.073, "cells": 128, "mean_from_the_stack_with_no_layer": 0.056}, "r2SCAN": {"vacuum_step_hafnia_less_silica_eV": -2.161, "slab_gap_eV": 1.482, "highest_filled_state_shares": {"O": 0.93, "Si": 0.07, "Hf": 0.0, "Zr": 0.0, "Nd": 0.0}, "lowest_empty_state_shares": {"O": 0.29, "Si": 0.02, "Hf": 0.03, "Zr": 0.66, "Nd": 0.01}, "threshold_shift_V": 0.747, "largest_force_left_eV_per_angstrom": 0.075, "dopants": {"Nd": {"effective_coordination_number": 6.86, "oxygen_bond_angstrom": 2.483, "share_of_its_oxygens_on_Si": 0.47, "share_of_its_oxygens_on_Hf": 0.73}, "Zr": {"effective_coordination_number": 5.16, "oxygen_bond_angstrom": 2.078, "share_of_its_oxygens_on_Si": 0.46, "share_of_its_oxygens_on_Hf": 0.62}}, "Si_O_Si_bridges": 37, "oxygens_on_one_Si": 22, "O_O_bonds": 0}, "structure_from_the_learned_potentials": {"cell_angstrom": [10.5, 10.5, 29.0], "elements": "O O O O O Si Si O Si Si Si O Si Si O O O Si O Si Si O O Si Si Si O O O O O Si O O O O O O O O Si O O O Si O O O O O O O O Si O O O Si Si O Si Si Si O Si O Si O O O O O Hf O O O Hf O Hf O O O O O O O Hf O O O Hf Hf O O O O Hf O O O O O O Hf Hf O Hf O Hf O O Hf O O Hf Hf O O Hf O Hf O Hf O Hf O Hf O O Hf O Hf O O Hf O O O O O O O Hf Hf O Zr O O O O O Zr O O Zr Zr Nd O O O Nd Zr O Zr O O O", "tags": "10101100000011110010110100110001001100111010000101011100101101001011011021122222121211221221222121211111111222211122211221121112221212122121121111111111111111111111111", "positions_angstrom": [[8.485, 1.314, 16.047], [6.463, 9.793, 5.219], [4.993, 8.628, 11.96], [7.145, 3.904, 5.6], [3.802, 6.349, 12.084], [8.98, 1.885, 8.429], [5.062, 9.721, 6.057], [4.737, 3.018, 6.143], [2.286, 0.317, 6.136], [1.471, 7.931, 7.406], [6.609, 5.971, 8.492], [3.157, 4.156, 7.873], [6.899, 6.736, 17.137], [0.468, 8.109, 10.341], [1.322, 8.044, 9.002], [1.721, 4.982, 12.825], [5.326, 6.929, 8.118], [5.747, 4.28, 6.334], [0.353, 9.64, 10.824], [3.699, 2.698, 7.333], [8.742, 4.104, 12.639], [3.246, 10.356, 14.923], [3.79, 0.089, 5.5], [2.248, 5.922, 11.604], [8.681, 3.822, 6.168], [6.807, 9.943, 8.486], [9.668, 1.834, 9.91], [4.154, 0.343, 10.578], [4.597, 8.189, 5.947], [6.177, 4.528, 7.885], [0.676, 4.201, 8.512], [3.919, 1.873, 10.032], [8.748, 3.639, 7.787], [8.982, 10.395, 5.28], [8.698, 3.801, 17.109], [6.011, 6.159, 13.108], [1.889, 9.407, 6.848], [8.011, 6.479, 7.771], [6.979, 6.122, 10.154], [7.572, 0.982, 8.607], [2.067, 3.992, 9.128], [4.516, 2.015, 8.552], [8.011, 7.814, 12.207], [9.978, 0.842, 7.496], [9.97, 1.032, 5.88], [5.452, 10.163, 7.596], [8.366, 7.775, 5.457], [4.769, 2.91, 10.973], [2.732, 6.909, 7.153], [9.485, 7.428, 10.133], [0.962, 0.732, 5.272], [1.461, 0.978, 12.936], [2.398, 2.493, 9.958], [1.915, 0.69, 14.43], [9.45, 2.54, 5.521], [2.49, 1.681, 7.01], [6.204, 0.436, 12.209], [7.912, 9.303, 5.798], [5.44, 10.005, 11.176], [6.412, 9.436, 9.96], [9.066, 6.73, 6.512], [4.874, 7.342, 12.89], [4.341, 6.862, 6.808], [4.889, 5.607, 5.903], [8.584, 8.893, 13.31], [9.337, 5.275, 5.83], [8.354, 6.7, 11.02], [2.36, 2.17, 15.154], [0.046, 7.358, 6.842], [2.613, 5.068, 10.302], [8.999, 5.338, 11.628], [7.828, 9.237, 7.432], [9.361, 9.444, 22.241], [0.132, 4.079, 18.648], [8.119, 6.4, 18.143], [10.474, 0.694, 21.962], [6.693, 7.694, 23.332], [5.541, 2.444, 23.771], [4.102, 2.442, 22.252], [2.733, 9.436, 23.714], [9.156, 9.194, 20.072], [0.289, 5.944, 23.777], [9.1, 4.627, 14.134], [5.542, 5.947, 23.771], [10.389, 0.66, 18.686], [3.926, 2.91, 20.049], [6.694, 4.195, 23.337], [2.732, 5.939, 23.725], [9.154, 9.037, 17.176], [10.475, 4.192, 21.965], [9.358, 2.444, 22.244], [9.961, 7.629, 19.007], [2.696, 0.692, 21.766], [5.222, 4.192, 21.956], [2.733, 2.434, 23.73], [10.419, 6.802, 16.912], [9.36, 5.944, 22.24], [9.013, 2.503, 20.128], [0.29, 2.441, 23.781], [4.34, 9.94, 17.307], [3.448, 7.281, 17.724], [2.397, 1.142, 17.832], [9.817, 8.16, 14.116], [1.909, 0.366, 19.609], [6.957, 2.521, 17.007], [4.0, 5.882, 20.071], [2.411, 4.14, 14.433], [5.223, 7.69, 21.946], [4.104, 5.94, 22.251], [2.699, 7.68, 21.766], [7.98, 2.448, 23.709], [3.967, 1.174, 16.54], [1.929, 7.903, 15.804], [9.44, 6.029, 20.158], [1.442, 7.689, 23.351], [1.44, 4.189, 23.357], [7.949, 4.194, 21.752], [3.436, 5.352, 15.596], [9.28, 5.294, 15.94], [7.949, 0.698, 21.752], [6.69, 0.695, 23.335], [1.351, 2.211, 20.151], [8.65, 0.588, 19.64], [7.98, 9.445, 23.702], [8.718, 4.337, 19.326], [1.339, 6.376, 19.135], [2.902, 7.684, 19.659], [2.697, 4.182, 21.773], [0.29, 9.442, 23.778], [4.106, 9.44, 22.243], [4.905, 2.785, 17.319], [1.442, 0.69, 23.353], [7.594, 9.416, 14.525], [10.477, 7.695, 21.957], [1.836, 4.008, 19.853], [5.542, 9.444, 23.765], [7.981, 5.948, 23.704], [6.808, 3.693, 18.818], [7.951, 7.692, 21.75], [3.552, 9.533, 20.075], [1.189, 8.871, 19.181], [5.22, 0.694, 21.95], [7.416, 9.976, 16.51], [0.108, 8.715, 15.802], [4.399, 4.022, 13.626], [5.554, 5.216, 15.078], [5.979, 0.915, 15.841], [6.354, 8.253, 17.012], [5.633, 5.694, 17.18], [7.481, 6.284, 15.637], [6.587, 3.586, 15.305], [1.916, 5.957, 17.125], [7.258, 0.699, 18.25], [4.613, 7.645, 14.452], [4.798, 4.216, 18.929], [5.34, 4.468, 11.91], [7.37, 1.475, 13.716], [0.865, 4.59, 15.766], [1.3, 7.2, 11.438], [0.691, 0.119, 15.374], [0.234, 2.144, 17.04], [10.379, 0.931, 11.525], [9.032, 10.344, 12.666], [3.854, 8.49, 16.13], [2.805, 4.359, 18.085], [7.116, 3.75, 12.479], [9.405, 2.627, 12.535]]}, "structure_after_r2SCAN": {"cell_angstrom": [10.5, 10.5, 29.0], "elements": "O O O O O Si Si O Si Si Si O Si Si O O O Si O Si Si O O Si Si Si O O O O O Si O O O O O O O O Si O O O Si O O O O O O O O Si O O O Si Si O Si Si Si O Si O Si O O O O O Hf O O O Hf O Hf O O O O O O O Hf O O O Hf Hf O O O O Hf O O O O O O Hf Hf O Hf O Hf O O Hf O O Hf Hf O O Hf O Hf O Hf O Hf O Hf O O Hf O Hf O O Hf O O O O O O O Hf Hf O Zr O O O O O Zr O O Zr Zr Nd O O O Nd Zr O Zr O O O", "tags": "10101100000011110010110100110001001100111010000101011100101101001011011021122222121211221221222121211111111222211122211221121112221212122121121111111111111111111111111", "positions_angstrom": [[8.321, 1.458, 15.831], [6.463, 9.793, 5.219], [4.875, 8.677, 11.871], [7.145, 3.904, 5.6], [3.616, 6.449, 12.058], [8.956, 1.917, 8.383], [5.062, 9.721, 6.057], [4.737, 3.018, 6.143], [2.286, 0.317, 6.136], [1.471, 7.931, 7.406], [6.609, 5.971, 8.492], [3.157, 4.156, 7.873], [6.683, 6.882, 16.912], [0.372, 8.175, 10.277], [1.294, 8.094, 8.99], [1.515, 4.995, 12.664], [5.326, 6.929, 8.118], [5.747, 4.28, 6.334], [0.266, 9.694, 10.788], [3.699, 2.698, 7.333], [8.593, 4.191, 12.496], [3.079, 10.463, 14.778], [3.79, 0.089, 5.5], [2.12, 5.96, 11.504], [8.681, 3.822, 6.168], [6.807, 9.943, 8.486], [9.627, 1.923, 9.859], [4.041, 0.312, 10.498], [4.597, 8.189, 5.947], [6.177, 4.528, 7.885], [0.676, 4.201, 8.512], [3.852, 1.855, 10.0], [8.748, 3.639, 7.787], [8.982, 10.395, 5.28], [8.496, 3.919, 16.893], [5.86, 6.207, 12.97], [1.889, 9.407, 6.848], [8.011, 6.479, 7.771], [6.908, 6.173, 10.129], [7.564, 0.99, 8.587], [2.053, 3.994, 9.1], [4.516, 2.015, 8.552], [7.87, 7.898, 12.11], [9.978, 0.842, 7.496], [9.97, 1.032, 5.88], [5.452, 10.163, 7.596], [8.366, 7.775, 5.457], [4.689, 2.865, 10.975], [2.732, 6.909, 7.153], [9.375, 7.542, 10.049], [0.962, 0.732, 5.272], [1.387, 1.105, 12.782], [2.352, 2.491, 9.918], [1.766, 0.81, 14.288], [9.45, 2.54, 5.521], [2.49, 1.681, 7.01], [6.061, 0.503, 12.137], [7.912, 9.303, 5.798], [5.352, 10.042, 11.11], [6.387, 9.461, 9.955], [9.066, 6.73, 6.512], [4.743, 7.408, 12.794], [4.341, 6.862, 6.808], [4.889, 5.607, 5.903], [8.424, 9.026, 13.164], [9.337, 5.275, 5.83], [8.273, 6.787, 10.948], [2.177, 2.285, 15.02], [0.046, 7.358, 6.842], [2.665, 5.068, 10.277], [8.944, 5.424, 11.516], [7.828, 9.237, 7.432], [9.058, 9.611, 21.993], [-0.086, 4.217, 18.38], [7.914, 6.546, 17.904], [10.171, 0.862, 21.713], [6.39, 7.861, 23.084], [5.238, 2.611, 23.523], [3.799, 2.61, 22.003], [2.43, 9.603, 23.465], [8.907, 9.36, 19.833], [-0.014, 6.112, 23.529], [8.902, 4.739, 13.988], [5.239, 6.115, 23.523], [10.138, 0.853, 18.431], [3.672, 3.065, 19.805], [6.39, 4.362, 23.089], [2.429, 6.106, 23.477], [8.933, 9.179, 16.976], [10.172, 4.36, 21.716], [9.055, 2.612, 21.996], [9.716, 7.791, 18.776], [2.393, 0.86, 21.518], [4.919, 4.36, 21.707], [2.43, 2.602, 23.482], [10.215, 6.956, 16.692], [9.057, 6.112, 21.992], [8.75, 2.668, 19.89], [-0.014, 2.609, 23.533], [4.193, 10.108, 17.147], [3.255, 7.438, 17.537], [2.172, 1.318, 17.614], [9.679, 8.325, 13.957], [1.631, 0.552, 19.365], [6.752, 2.679, 16.783], [3.73, 6.038, 19.847], [2.243, 4.23, 14.274], [4.92, 7.858, 21.698], [3.801, 6.108, 22.002], [2.396, 7.848, 21.517], [7.677, 2.615, 23.461], [3.779, 1.322, 16.366], [1.76, 8.06, 15.637], [9.202, 6.179, 19.918], [1.138, 7.857, 23.102], [1.137, 4.356, 23.109], [7.646, 4.361, 21.504], [3.22, 5.501, 15.397], [9.081, 5.439, 15.759], [7.646, 0.866, 21.504], [6.387, 0.862, 23.086], [1.08, 2.385, 19.943], [8.418, 0.757, 19.397], [7.677, 9.612, 23.454], [8.502, 4.488, 19.07], [1.101, 6.539, 18.9], [2.638, 7.856, 19.421], [2.394, 4.349, 21.525], [-0.013, 9.609, 23.53], [3.803, 9.608, 21.995], [4.694, 2.959, 17.09], [1.139, 0.858, 23.104], [7.416, 9.548, 14.355], [10.174, 7.862, 21.708], [1.6, 4.164, 19.595], [5.239, 9.611, 23.516], [7.678, 6.115, 23.456], [6.578, 3.866, 18.587], [7.648, 7.859, 21.501], [3.268, 9.71, 19.839], [0.934, 9.036, 18.894], [4.917, 0.862, 21.701], [7.195, 10.123, 16.301], [-0.06, 8.867, 15.645], [4.211, 4.11, 13.479], [5.344, 5.329, 14.902], [5.8, 1.076, 15.612], [6.14, 8.401, 16.799], [5.42, 5.842, 16.988], [7.266, 6.413, 15.43], [6.415, 3.71, 15.08], [1.709, 6.114, 16.887], [7.041, 0.875, 18.015], [4.516, 7.705, 14.362], [4.572, 4.385, 18.71], [5.158, 4.531, 11.746], [7.268, 1.609, 13.546], [0.661, 4.699, 15.581], [1.151, 7.221, 11.362], [0.509, 0.276, 15.203], [-0.002, 2.294, 16.752], [10.283, 1.004, 11.438], [8.864, 10.476, 12.533], [3.708, 8.639, 15.975], [2.596, 4.533, 17.853], [6.976, 3.835, 12.296], [9.261, 2.711, 12.465]]}, "notes_on_the_results": {"known_limit": "Where our DFT code holds a lanthanide's 4f shell in the core, it uses pslibrary's PAW files with an added f projector. That projector was set by agreement with VASP, so a repeat in VASP isn't wholly independent. "}, "run_times": ["melt and quench of 2 cells with the learned potential PET-MAD, 64 runs (167 atoms): 2,151 to 5,577 s each on 4 vCPUs (AMD EPYC, Intel Xeon).", "r²SCAN relaxation in our DFT code, 128 runs (167 atoms): 138 to 775 s each on 16 vCPUs (AMD EPYC, Intel Xeon).", "HSE06 single point in our DFT code, 4 runs (167 atoms): 468 to 963 s each on 16 vCPUs (AMD EPYC, Intel Xeon)."]}